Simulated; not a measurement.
{"formula": "Sc3IrAg", "space_group": "Cmcm", "property": "relaxed structure and formation energy", "method": {"name": "r²SCAN", "program": "dft", "known_error": "On alloys and other crystals with few anions or none in our tests, it missed measured formation enthalpies by 0.05 eV per atom and volumes by 1.5% on average. Its competing phases and elements may have used any of our builds. Put on one zero, their energies agreed within 0.13 meV per atom in nine of ten, but about one magnetic run in fifty ended in another state."}, "notes": ["A learned potential took the relaxation's first steps, and DFT finished it. No distortion of lower symmetry was looked for, except any that an order of spins or orbitals brings, so the crystal may be unstable against one.", "The values with spin–orbit coupling rest on a further run, with no atom moved and the spins started along c. All the others leave it out.", "The hull is built from a list of measured and predicted phases of these elements, in the same method. Most of those were relaxed by a learned potential and then loosely by DFT, which in a few left the potential's cell as it was.", "In our tests the cohesive energies of 22 transition metals missed by 0.4 eV per atom on average, and a compound carries its elements' errors in proportion.", "The states at the Fermi level are averaged over about 0.1 eV.", "A label such as Sc1 counts that element's sites, in the structure's order.", "The formation energy is relative to hcp Sc (ferromagnetic in r²SCAN, unlike the real metal; the moments lower that metal by about 40 meV per Sc atom), fcc Ir and fcc Ag.", "Our list of phases has no other structure of this formula, so none was compared.", "r²SCAN can give a metal moments that are too large, or that the real one lacks, and can choose the wrong order."], "caution": "Some of these results are doubtful; see the notes after them.", "values": {"formation_energy_eV_per_atom": -0.549, "energy_above_hull_meV_per_atom": 84, "cohesive_energy_eV_per_atom": 4.96, "band_gap_eV": 0.0, "states_at_fermi_level_per_eV_per_atom": 0.58, "unenhanced_sommerfeld_coefficient_mJ_per_K2_per_mol_of_atoms": 1.36, "density_g_per_cm3": 7.49, "volume_Å3_per_atom": 19.29, "magnetic_order": "ferromagnetic", "kind_of_order_is_decided_in_this_method": false, "net_moment_μB_per_formula_unit": 1.26, "formation_energy_with_spin_orbit_eV_per_atom": -0.545, "band_gap_with_spin_orbit_eV": 0.0, "states_at_fermi_level_with_spin_orbit_per_eV_per_atom": 0.57, "dimensions_of_bonding": 3, "is_polar": false, "nearest_neighbours_Å": {"Sc–Ag": 2.84, "Sc–Ir": 2.85}, "neighbours": {"Sc1": "2 Ag at 2.84 Å, 2 Ir at 2.85 Å and 9 Sc at 3.23 to 3.33 Å", "Sc2": "4 Ir at 2.86 Å, 4 Ag at 2.87 Å and 6 Sc (1 at 3.22, 1 at 3.23 and 4 at 3.33 Å)", "Sc3": "2 Ag at 2.84 Å, 2 Ir at 2.85 Å and 9 Sc at 3.22 to 3.33 Å", "Ir": "8 Sc (4 at 2.85 and 4 at 2.86 Å) and 5 Ag (1 at 3.26 and 4 at 3.33 Å)", "Ag": "8 Sc (4 at 2.84 and 4 at 2.87 Å) and 5 Ir (1 at 3.26 and 4 at 3.33 Å)"}, "lowest_mixture_of_other_formulas": [{"formula": "Sc11Ir4", "space_group": "Fm-3m", "share_of_atoms": 0.625, "formation_energy_eV_per_atom": -0.746, "structure_is_from": "the Materials Project"}, {"formula": "ScAg2", "space_group": "I4/mmm", "share_of_atoms": 0.275, "formation_energy_eV_per_atom": -0.292, "structure_is_from": "the Materials Project"}, {"formula": "Sc3Ir2Ag", "space_group": "P4/mmm", "share_of_atoms": 0.1, "formation_energy_eV_per_atom": -0.861, "structure_is_by_analogy": true}], "energy_above_that_mixture_meV_per_atom": 84}, "structure": {"cell": {"a": 4.708, "b": 17.388, "c": 4.713}, "sites": [["Sc", "4c", 0, 0.0642, 0.25], ["Sc", "4c", 0, 0.25, 0.25], ["Sc", "4c", 0, 0.4354, 0.25], ["Ir", "4c", 0, 0.8433, 0.25], ["Ag", "4c", 0, 0.6558, 0.25]], "relaxed_in": "r²SCAN", "before_relaxation": {"source": "a calculated one from the Alexandria database", "space_group": "Cmcm", "cell": {"a": 4.692, "b": 18.016, "c": 4.698}, "sites": [["Sc", "4c", 0, 0.0677, 0.25], ["Sc", "4c", 0, 0.2497, 0.25], ["Sc", "4c", 0, 0.4307, 0.25], ["Ir", "4c", 0, 0.845, 0.25], ["Ag", "4c", 0, 0.659, 0.25]]}}, "notes_on_the_results": {"notes": ["The magnetic order is undecided, since the lowest states are too close to rank with confidence."]}, "run_times": {"relaxation_and_ground_state": ["The learned potential PET-MAD, first guess at the structure, which DFT may not use (10 atoms): 12 s on 4 vCPUs (AMD EPYC).", "r²SCAN single point, 7 runs (10 atoms): from 14 s (160 k-points, light settings) to 58 s (160 k-points, spin-polarised, light settings) on 4 vCPUs (Intel Xeon), summing to 3.9 min.", "r²SCAN single point, 15 runs (spin-polarised): from 14 s (20 atoms, 80 k-points, light settings) to 99 s (20 atoms, 288 k-points) on 16 vCPUs, summing to 8.9 min.", "r²SCAN relaxation, 8 runs (spin-polarised): from 27 s (10 atoms, 216 k-points, 5 steps) to 1.9 min (20 atoms, 120 k-points, 6 steps) on 16 vCPUs, summing to 10 min.", "r²SCAN single point, 2 runs (10 atoms, 160 k-points, spin-polarised, light settings): 1.9 to 3.1 min each on 4 vCPUs (Intel Xeon).", "r²SCAN single point, 3 runs (20 atoms, 80 k-points, spin-polarised, light settings): 31 to 88 s each on 16 vCPUs, summing to 2.8 min.", "r²SCAN single point with band energies (10 atoms, 576 k-points, bands at 214 k-points, spin-polarised): 36 s on 16 vCPUs (AMD EPYC).", "r²SCAN single point with density of states (10 atoms, 100 k-points, 800-point k-mesh for the density of states, spin-polarised): 23 s on 16 vCPUs (Intel Xeon).", "r²SCAN+SOC single point with density of states (10 atoms, 100 k-points, 800-point k-mesh for the density of states): 78 s on 16 vCPUs (Intel Xeon).", "Together these used 7.1 vCPU-hours."]}}